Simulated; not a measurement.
{"formula": "SbXeF7", "space_group": "P2_1/c", "property": "relaxed structure and formation energy", "method": {"name": "r²SCAN+rVV10", "program": "dft", "known_error": "On crystals of molecules or chains in our tests, it missed measured formation enthalpies by 0.07 eV per atom and volumes by 3% on average; but in 131 F-rich crystals, r²SCAN+rVV10, mostly without a U, made every volume smaller than the measured one, by 6% on average. Its competing phases and elements may have used any of our builds. Put on one zero, their energies agreed within 0.13 meV per atom in nine of ten, but about one magnetic run in fifty ended in another state."}, "notes": ["A learned potential took the relaxation's first steps, and DFT finished it. No distortion of lower symmetry was looked for, except any that an order of spins or orbitals brings, so the crystal may be unstable against one.", "The values with spin–orbit coupling rest on a further run, with no atom moved. All the others leave it out.", "The hull is built from a list of measured and predicted phases of these elements, in the same method. Most of those were relaxed by a learned potential and then loosely by DFT, which in a few left the potential's cell as it was.", "The cohesive energy is relative to free atoms, and not to free molecules.", "A label such as F1 counts that element's sites, in the structure's order.", "Our list of phases has no other structure of this formula, so none was compared.", "In a crystal of molecules, the gap in r²SCAN+rVV10 was typically 35 to 45% narrower than by G₀W₀ in our tests.", "With spin–orbit coupling a gap in r²SCAN+rVV10 is usually too narrow, so it needn't be nearer the real one than the gap without."], "caution": "Some of these results are doubtful; see the notes after them.", "values": {"formation_energy_eV_per_atom": -1.894, "energy_above_hull_meV_per_atom": 0, "cohesive_energy_eV_per_atom": 2.89, "band_gap_eV": 3.42, "gap_is_direct": true, "least_direct_gap_eV": 3.42, "density_g_per_cm3": 4.24, "volume_Å3_per_atom": 16.81, "magnetic_order": "none", "formation_energy_with_spin_orbit_eV_per_atom": -1.898, "band_gap_with_spin_orbit_eV": 3.23, "least_direct_gap_with_spin_orbit_eV": 3.23, "dimensions_of_bonding": 0, "is_polar": false, "nearest_neighbours_Å": {"Sb–F": 1.87, "Xe–F": 1.91}, "neighbours": {"Sb": "6 F (1 at 1.87, 4 at 1.88 and 1 at 2.01 Å) [SbF₆ octahedron, angles 85 to 95°]", "Xe": "2 F at 1.91 and 2.25 Å (178° apart)", "F1, F2, F3, F4 and F7": "1 Sb at 1.87 to 1.88 Å", "F5": "1 Sb at 2.01 Å and 1 Xe at 2.25 Å (Sb–F–Xe 131°)", "F6": "1 Xe at 1.91 Å"}, "lowest_mixture_of_other_formulas": [{"formula": "Sb2XeF12", "space_group": "P2_1", "share_of_atoms": 0.556, "formation_energy_eV_per_atom": -2.111}, {"formula": "SbXe2F9", "space_group": "Cc", "share_of_atoms": 0.444, "formation_energy_eV_per_atom": -1.598, "structure_is_from": "the Materials Project"}], "energy_above_that_mixture_meV_per_atom": -11}, "structure": {"cell": {"a": 5.123, "b": 11.201, "c": 10.611, "beta": 96.4}, "sites": [["Sb", "4e", 0.0913, 0.0078, 0.2627], ["Xe", "4e", 0.465, 0.7313, 0.9759], ["F", "4e", 0.0188, 0.6324, 0.1365], ["F", "4e", 0.0864, 0.5684, 0.3873], ["F", "4e", 0.189, 0.0875, 0.6962], ["F", "4e", 0.2299, 0.6258, 0.6864], ["F", "4e", 0.2877, 0.5515, 0.9253], ["F", "4e", 0.3748, 0.1191, 0.9762], ["F", "4e", 0.3961, 0.0971, 0.2433]], "relaxed_in": "r²SCAN+rVV10", "before_relaxation": {"source": "a measured one from the Crystallography Open Database", "space_group": "P2_1/c", "cell": {"a": 5.356, "b": 10.898, "c": 10.926, "beta": 94.06}, "sites": [["Sb", "4e", 0.0977, 0.0117, 0.2722], ["Xe", "4e", 0.4715, 0.7355, 0.9767], ["F", "4e", 0.0071, 0.6338, 0.1232], ["F", "4e", 0.0765, 0.5781, 0.3651], ["F", "4e", 0.1665, 0.0883, 0.6876], ["F", "4e", 0.2279, 0.618, 0.6863], ["F", "4e", 0.2888, 0.554, 0.9184], ["F", "4e", 0.3665, 0.1173, 0.9737], ["F", "4e", 0.3803, 0.1066, 0.2478]]}}, "measured": ["Measured at 100 K: a = 5.356 Å, b = 10.898 Å, c = 10.926 Å and β = 94.06° (Inorganic Chemistry, 2010; COD 4316542). The relaxed volume is 4.9% smaller. In the measured cell, the relaxed fractional coordinates put every atom within 0.27 Å of its measured place."], "notes_on_the_results": {"notes": ["The strongest bonds, judged by their lengths, form separate SbXeF₇ groups, and the shortest contact between those is F–F at 2.68 Å.", "The formation energy is relative to rhombohedral Sb, Xe atoms and F₂ molecules.", "The relaxed crystal is itself among the listed phases, one from the Materials Project, and the Materials Project or the COD lists a sample in its space group.", "No moments survive from a start with parallel spins.", "The band gap is direct, at Γ.", "Its band edges weren't searched for again with spin–orbit coupling, so its gap with that may be too wide."]}, "run_times": {"relaxation_and_ground_state": ["The learned potential PET-MAD, first guess at the structure, which DFT may not use (36 atoms): 20 s on 4 vCPUs (AMD EPYC).", "r²SCAN+rVV10 single point (36 atoms, 20 k-points, spin-polarised): 21 s on 16 vCPUs (Intel Xeon).", "r²SCAN+rVV10 single point (36 atoms, 12 k-points): 33 s on 4 vCPUs (Intel Xeon).", "r²SCAN+rVV10 relaxation, 2 runs (36 atoms): 46 s (20 k-points, 10 steps) and 55 s (72 k-points, 2 steps) on 16 vCPUs (Intel Xeon).", "r²SCAN+rVV10 single point with band energies, 2 runs (36 atoms, 20 k-points): 12 s (bands at 5 k-points) and 40 s (bands at 54 k-points) on 16 vCPUs (Intel Xeon).", "r²SCAN+rVV10+SOC single point with band energies (36 atoms, 12 k-points, bands at 12 k-points): 31 s on 16 vCPUs (Intel Xeon).", "Together these used 58 vCPU-minutes."]}}